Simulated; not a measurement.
{"material": "amorphous SiO₂/largely crystalline HfO₂ with an oxide layer of 75% Be and 25% Ti", "family": "dipole layers between amorphous silica and largely crystalline hafnia", "design": {"dopant": "Ti", "codopant": "Be", "share": 75}, "added_cations_1e14_per_cm2": {"Be": 5.44, "Ti": 1.81}, "method": "Learned potentials made this structure. NEP89 quenched the two films, and PET-MAD relaxed them, and then, with every mass set to 25 u, melted the middle of the stack at 5000 K, held it at 3200 K for 4.5 ps, cooled it to 1400 K in 9 ps and then to 100 K, and relaxed it. r²SCAN at 500 eV (PAW, Γ point, dipole correction) then relaxed it for up to 12 steps, towards 0.12 eV/Å. Atoms tagged 0 stayed where the potentials put them, and those tagged 2 moved as one body. The undoped stacks' and crystalline oxides' values were calculated beforehand in the DFT code, with the same PAW files. A threshold shift is the vacuum step of a blank, which is the same stack with a layer of HfO₂, less this stack's.", "check_against_measurements": "This method missed its check: for six elements, differences between mean shifts were 0.32 V off, where 0.25 was allowed and predicting no change gives 0.44. That supports a large change's direction, and not its size. The other quantities are unchecked. No measured shift was compared for Be. Measured with Ti alone, in other stacks: about +0.25 V for 1 nm of its oxide (Maeng et al., Applied Physics Letters 96, 082905, 2010).", "limits": "There is no silicon channel, gate metal or fixed charge, and the layer was put at the interface by hand. The potentials have no explicit long-range electrostatics. PET-MAD's energies favour large dipoles more than r²SCAN's do, so it probably exaggerates differences between layers. The slab's free faces can set its gap. The melt's height is fixed by an assumed volume for each oxide, which the added thickness mostly repeats.", "note": "This is one small glass. Its step scatters from glass to glass by 0.6 to 1.2 V, depending on the layer, so only the mean of many is a prediction. A state's shares are as the DFT code divides it among the atoms, and another division would give other shares.", "zero_of_the_shifts": "The blank only adds HfO₂ to HfO₂, which should shift nothing, yet its vacuum step lies 0.26 ± 0.05 V from that of the stack with no layer, for an unknown cause. So the zero of these shifts is unsure by about that much, and those from the blank were mostly more negative than the measured ones.", "threshold_shift_of_all_cells_V": {"mean": 0.125, "standard_error": 0.074, "cells": 128, "mean_from_the_stack_with_no_layer": 0.389}, "r2SCAN": {"vacuum_step_hafnia_less_silica_eV": -1.66, "slab_gap_eV": 3.72, "highest_filled_state_shares": {"O": 0.94, "Si": 0.02, "Hf": 0.02, "Be": 0.02, "Ti": 0.0}, "lowest_empty_state_shares": {"O": 0.22, "Si": 0.01, "Hf": 0.06, "Be": 0.0, "Ti": 0.71}, "threshold_shift_V": 0.321, "largest_force_left_eV_per_angstrom": 0.104, "dopants": {"Be": {"effective_coordination_number": 2.9, "oxygen_bond_angstrom": 1.562, "share_of_its_oxygens_on_Si": 0.56, "share_of_its_oxygens_on_Hf": 0.44}, "Ti": {"effective_coordination_number": 3.61, "oxygen_bond_angstrom": 1.805, "share_of_its_oxygens_on_Si": 0.25, "share_of_its_oxygens_on_Hf": 0.62}}, "Si_O_Si_bridges": 42, "oxygens_on_one_Si": 12, "O_O_bonds": 0}, "structure_from_the_learned_potentials": {"cell_angstrom": [10.5, 10.5, 28.0], "elements": "O Si O O O O Si O O O Si O O O Si O O Si O Si O Si O O O Si O Si Si O Si Si O O O O Si O O O O O Si O O O O O Si Si Si Si O O O O O O O O Si O O Si Si Si O O Si O Si O Hf O O O Hf Hf Hf O O O Hf Hf O O O Hf Hf O O Hf O O O O Hf O O Hf Hf Hf O O O O O O Hf O Hf O O O O O Hf O Hf Hf O Hf O Hf O O O O O O Hf O Hf O O O O O Hf Hf O O O O O Be O Be O O Be O Be Ti Be O O Be O O O Ti", "tags": "101011110110010110111010100010111101110000100001001010100100000101101100222222211122122112121111122112221122211121212121212121212211221212111211111111111111111111", "positions_angstrom": [[6.801, 2.9, 13.698], [9.276, 6.598, 8.811], [1.659, 9.528, 10.996], [2.996, 5.014, 5.094], [8.095, 2.347, 11.299], [9.884, 8.192, 11.239], [0.257, 4.148, 14.023], [10.139, 0.046, 12.37], [1.563, 6.036, 6.825], [8.474, 6.129, 10.125], [1.083, 0.442, 11.818], [9.256, 2.443, 7.379], [2.486, 1.594, 8.819], [7.81, 9.39, 12.468], [8.118, 1.306, 7.268], [8.721, 10.431, 10.266], [3.66, 5.311, 11.981], [5.619, 5.34, 8.365], [3.741, 0.313, 11.297], [3.327, 9.446, 10.527], [9.313, 3.663, 13.444], [3.418, 9.474, 7.348], [4.879, 2.761, 11.404], [8.483, 7.932, 8.293], [5.934, 9.888, 15.62], [4.455, 5.193, 5.797], [5.246, 6.572, 5.435], [1.819, 4.564, 6.162], [5.037, 10.042, 14.317], [4.248, 5.209, 7.455], [5.031, 1.208, 11.677], [1.587, 2.687, 9.669], [1.207, 4.395, 12.736], [1.59, 6.584, 11.287], [0.328, 7.123, 8.758], [6.569, 7.186, 11.664], [9.134, 9.552, 11.57], [2.284, 3.938, 10.421], [0.644, 3.569, 8.666], [4.739, 2.2, 7.511], [10.146, 8.079, 6.384], [4.772, 8.794, 6.773], [6.838, 8.185, 12.889], [6.522, 4.073, 7.846], [7.016, 1.912, 6.234], [3.622, 9.763, 8.951], [6.17, 6.789, 7.893], [6.237, 0.55, 10.862], [5.922, 2.996, 6.755], [5.887, 7.631, 6.52], [7.627, 1.128, 10.286], [8.675, 8.676, 6.867], [1.876, 0.694, 13.239], [8.685, 10.321, 6.916], [0.986, 1.72, 10.838], [0.257, 4.085, 6.059], [2.465, 3.141, 6.683], [0.321, 5.588, 14.903], [2.119, 8.528, 7.202], [7.323, 1.287, 8.682], [10.026, 3.853, 7.512], [3.101, 0.407, 6.615], [5.366, 3.873, 5.495], [7.077, 5.857, 10.909], [0.922, 7.451, 7.264], [7.891, 3.35, 12.637], [7.398, 4.762, 12.016], [9.201, 5.213, 7.913], [2.087, 5.079, 11.564], [5.826, 5.377, 9.959], [3.167, 1.871, 7.363], [7.318, 8.254, 6.03], [9.772, 2.398, 21.376], [8.417, 9.402, 22.837], [3.166, 5.898, 22.846], [8.417, 5.898, 22.838], [9.785, 5.897, 21.369], [7.115, 4.145, 22.475], [9.784, 9.399, 21.368], [9.649, 5.938, 19.2], [7.004, 7.794, 17.025], [6.856, 5.464, 15.965], [1.87, 7.648, 22.476], [7.122, 7.648, 22.468], [1.768, 5.999, 18.981], [8.358, 0.662, 20.886], [5.967, 2.4, 22.904], [0.533, 2.479, 17.245], [8.308, 7.646, 18.72], [3.108, 4.14, 20.895], [4.237, 2.442, 19.182], [1.862, 0.65, 22.483], [9.643, 4.119, 17.214], [4.212, 9.34, 19.269], [1.866, 7.155, 16.696], [5.239, 0.894, 13.327], [5.644, 9.415, 17.56], [0.714, 2.398, 22.906], [5.637, 4.146, 21.091], [5.371, 2.367, 17.385], [2.942, 4.204, 18.776], [4.532, 5.898, 21.374], [0.389, 4.146, 21.093], [5.977, 5.903, 22.896], [10.108, 0.567, 17.516], [1.632, 2.365, 18.961], [3.121, 7.65, 20.892], [5.636, 0.652, 21.092], [4.52, 2.4, 21.383], [1.672, 4.199, 17.194], [2.897, 0.688, 18.721], [4.316, 4.269, 17.266], [5.978, 9.397, 22.898], [4.419, 0.523, 17.505], [5.647, 7.65, 21.08], [2.168, 1.412, 16.659], [7.115, 0.651, 22.475], [6.682, 3.77, 18.013], [4.532, 9.4, 21.376], [0.453, 5.802, 17.418], [3.158, 2.401, 22.864], [2.961, 7.67, 18.655], [8.359, 4.139, 20.887], [8.381, 4.26, 18.794], [0.725, 5.902, 22.9], [1.755, 9.467, 18.445], [3.166, 9.401, 22.848], [6.955, 1.09, 17.644], [0.388, 0.652, 21.092], [3.107, 0.662, 20.897], [5.637, 5.787, 17.599], [4.533, 7.617, 17.372], [1.864, 4.145, 22.482], [8.409, 2.4, 22.855], [2.973, 7.065, 13.722], [0.399, 7.649, 21.083], [4.778, 2.132, 15.521], [8.372, 7.65, 20.882], [8.441, 0.56, 18.763], [2.808, 1.9, 14.76], [7.154, 9.364, 18.946], [0.724, 9.396, 22.899], [7.113, 6.032, 18.966], [4.275, 5.881, 19.259], [9.683, 9.277, 19.175], [3.471, 6.964, 12.188], [5.406, 8.788, 13.354], [0.835, 7.906, 11.065], [7.624, 7.447, 14.1], [0.92, 2.94, 14.959], [5.386, 2.489, 14.095], [9.266, 2.419, 19.215], [2.089, 9.833, 14.098], [1.618, 7.152, 14.801], [4.217, 3.831, 12.277], [1.061, 8.788, 14.424], [3.457, 10.191, 14.74], [0.291, 9.833, 18.207], [3.805, 8.071, 11.133], [3.83, 3.178, 13.624], [9.394, 7.125, 16.938], [7.909, 6.838, 15.742]]}, "structure_after_r2SCAN": {"cell_angstrom": [10.5, 10.5, 28.0], "elements": "O Si O O O O Si O O O Si O O O Si O O Si O Si O Si O O O Si O Si Si O Si Si O O O O Si O O O O O Si O O O O O Si Si Si Si O O O O O O O O Si O O Si Si Si O O Si O Si O Hf O O O Hf Hf Hf O O O Hf Hf O O O Hf Hf O O Hf O O O O Hf O O Hf Hf Hf O O O O O O Hf O Hf O O O O O Hf O Hf Hf O Hf O Hf O O O O O O Hf O Hf O O O O O Hf Hf O O O O O Be O Be O O Be O Be Ti Be O O Be O O O Ti", "tags": "101011110110010110111010100010111101110000100001001010100100000101101100222222211122122112121111122112221122211121212121212121212211221212111211111111111111111111", "positions_angstrom": [[6.914, 2.846, 13.672], [9.276, 6.598, 8.811], [1.676, 9.532, 10.965], [2.996, 5.014, 5.094], [8.145, 2.366, 11.25], [9.893, 8.201, 11.211], [0.357, 4.113, 13.938], [10.181, 0.048, 12.367], [1.563, 6.036, 6.825], [8.506, 6.103, 10.13], [1.115, 0.441, 11.789], [9.256, 2.443, 7.379], [2.486, 1.594, 8.819], [7.844, 9.431, 12.426], [8.118, 1.306, 7.268], [8.793, 10.461, 10.235], [3.721, 5.319, 11.879], [5.619, 5.34, 8.365], [3.777, 0.304, 11.256], [3.335, 9.437, 10.514], [9.397, 3.694, 13.358], [3.418, 9.474, 7.348], [4.923, 2.754, 11.305], [8.483, 7.932, 8.293], [6.08, 9.876, 15.474], [4.455, 5.193, 5.797], [5.246, 6.572, 5.435], [1.819, 4.564, 6.162], [5.12, 10.043, 14.218], [4.248, 5.209, 7.455], [5.07, 1.204, 11.596], [1.596, 2.689, 9.653], [1.324, 4.319, 12.66], [1.543, 6.537, 11.236], [0.328, 7.123, 8.758], [6.599, 7.209, 11.578], [9.177, 9.574, 11.542], [2.352, 3.935, 10.346], [0.644, 3.569, 8.666], [4.739, 2.2, 7.511], [10.146, 8.079, 6.384], [4.772, 8.794, 6.773], [6.887, 8.203, 12.799], [6.522, 4.073, 7.846], [7.016, 1.912, 6.234], [3.622, 9.763, 8.951], [6.17, 6.789, 7.893], [6.295, 0.524, 10.837], [5.922, 2.996, 6.755], [5.887, 7.631, 6.52], [7.672, 1.131, 10.266], [8.675, 8.676, 6.867], [1.952, 0.688, 13.181], [8.685, 10.321, 6.916], [0.997, 1.734, 10.832], [0.257, 4.085, 6.059], [2.465, 3.141, 6.683], [0.453, 5.554, 14.804], [2.119, 8.528, 7.202], [7.323, 1.287, 8.682], [10.026, 3.853, 7.512], [3.101, 0.407, 6.615], [5.366, 3.873, 5.495], [7.102, 5.843, 10.89], [0.922, 7.451, 7.264], [7.958, 3.352, 12.594], [7.391, 4.763, 12.023], [9.201, 5.213, 7.913], [2.14, 5.076, 11.485], [5.845, 5.363, 9.954], [3.167, 1.871, 7.363], [7.318, 8.254, 6.03], [9.979, 2.327, 21.186], [8.624, 9.331, 22.646], [3.374, 5.827, 22.656], [8.624, 5.826, 22.647], [9.992, 5.826, 21.179], [7.323, 4.074, 22.285], [9.992, 9.328, 21.177], [9.844, 5.869, 19.019], [7.193, 7.721, 16.838], [7.107, 5.37, 15.82], [2.077, 7.576, 22.286], [7.329, 7.577, 22.277], [1.972, 5.936, 18.819], [8.566, 0.591, 20.696], [6.174, 2.329, 22.714], [0.67, 2.425, 17.144], [8.503, 7.586, 18.529], [3.316, 4.069, 20.705], [4.435, 2.392, 19.008], [2.07, 0.579, 22.293], [9.811, 4.067, 17.044], [4.422, 9.234, 19.083], [2.023, 7.128, 16.56], [5.277, 0.902, 13.242], [5.821, 9.328, 17.392], [0.922, 2.327, 22.715], [5.845, 4.074, 20.901], [5.568, 2.3, 17.236], [3.137, 4.144, 18.594], [4.74, 5.827, 21.183], [0.596, 4.074, 20.903], [6.184, 5.832, 22.706], [10.314, 0.479, 17.336], [1.82, 2.316, 18.833], [3.328, 7.579, 20.701], [5.844, 0.581, 20.901], [4.728, 2.328, 21.192], [1.841, 4.134, 17.042], [3.068, 0.639, 18.544], [4.494, 4.215, 17.072], [6.185, 9.326, 22.707], [4.627, 0.462, 17.388], [5.855, 7.579, 20.889], [2.339, 1.379, 16.547], [7.323, 0.58, 22.284], [6.833, 3.731, 17.89], [4.739, 9.329, 21.185], [0.633, 5.735, 17.267], [3.366, 2.33, 22.674], [3.153, 7.604, 18.467], [8.567, 4.068, 20.697], [8.553, 4.205, 18.615], [0.933, 5.83, 22.71], [1.951, 9.407, 18.284], [3.373, 9.33, 22.657], [7.181, 1.069, 17.468], [0.596, 0.581, 20.902], [3.315, 0.591, 20.706], [5.829, 5.712, 17.413], [4.714, 7.536, 17.162], [2.071, 4.074, 22.292], [8.616, 2.329, 22.665], [3.155, 7.004, 13.683], [0.607, 7.578, 20.892], [4.894, 2.076, 15.413], [8.579, 7.579, 20.692], [8.646, 0.491, 18.567], [2.928, 1.904, 14.657], [7.357, 9.31, 18.744], [0.932, 9.324, 22.708], [7.312, 5.983, 18.782], [4.488, 5.816, 19.072], [9.889, 9.198, 18.99], [3.631, 6.941, 12.169], [5.443, 8.781, 13.249], [0.832, 7.869, 11.028], [7.683, 7.421, 13.969], [1.01, 2.895, 14.858], [5.47, 2.494, 14.004], [9.491, 2.356, 19.005], [2.185, 9.834, 14.02], [1.754, 7.122, 14.687], [4.295, 3.843, 12.184], [1.185, 8.746, 14.278], [3.55, 10.162, 14.661], [0.487, 9.742, 18.014], [3.808, 8.056, 11.104], [3.961, 3.218, 13.557], [9.594, 7.088, 16.774], [8.11, 6.768, 15.565]]}, "run_times": ["melt and quench of 2 cells with the learned potential PET-MAD, 64 runs (162 atoms): 3,351 to 7,059 s each on 4 vCPUs (AMD EPYC).", "r²SCAN relaxation, 128 runs (162 atoms): 124 to 1,234 s each on 16 vCPUs (AMD EPYC, Intel Xeon).", "HSE06 single point, 4 runs (162 atoms): 381 to 1,154 s each on 16 vCPUs (AMD EPYC, Intel Xeon)."]}